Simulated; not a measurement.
{"formula": "SrSiO3", "space_group": "C2/c", "property": "point defect", "of": {"defect": "interstitial O"}, "method": {"name": "HSE06 supercell at one k-point, with the atoms held where r²SCAN left them after a search in PBEsol, and corrected for its size", "program": "VASP 6.6.1, with our DFT code for the band gap and the permittivities, and pydefect 0.10.1 for the correction", "known_error": "This sort of defect wasn't checked systematically, but donors' levels deeper than 0.1 eV were 0.3 eV from measured ones on average, and anion vacancies' 0.5 eV."}, "notes": ["Charges from +2 to −2 were calculated, in a supercell of 90 atoms whose images lie 10.9 Å apart. There, at one mean-value k-point, away from Γ, VASP relaxed 16 defect structures with PBEsol, and then, with r²SCAN, the best at each charge that the defect held. A relaxation stops, often at its first step in the second functional, once it is predicted to gain under 4 meV more in the first or 8 meV in the second, and that gain is counted. One that runs out of steps may have up to 50 meV left. The size correction (after Kumagai and Oba) uses a static permittivity of 6.4 to 7.6 by axis.", "Each charge's spin was chosen in PBEsol, at a k-point that splits degenerate levels, so a higher one may be the true one. Only its likeliest places were calculated, so a lower one may have been missed. Only the nearest neighbours are listed, so longer bonds may be left out.", "The remaining notes are on the crystal's structure and ground state.", "The gap in r²SCAN is typically 20 to 30% too narrow, by our tests."], "caution": "Some of these results are doubtful; see the notes after them.", "structure": {"cell": {"a": 12.346, "b": 7.152, "c": 10.892, "beta": 111.61}, "sites": [["Sr", "4c", 0.25, 0.25, 0], ["Sr", "8f", 0.0869, 0.2404, 0.4991], ["Si", "4e", 0, 0.8316, 0.25], ["Si", "8f", 0.1239, 0.4579, 0.2463], ["O", "4e", 0, 0.3686, 0.25], ["O", "8f", 0.0472, 0.0654, 0.8892], ["O", "8f", 0.1067, 0.3105, 0.7482], ["O", "8f", 0.127, 0.4079, 0.105], ["O", "8f", 0.2224, 0.4059, 0.3846]], "relaxed_in": "r²SCAN", "starting_structure": "a measured one from the Crystallography Open Database"}, "values": {"host_band_gap_eV": 6.42, "stable_charges": [1, 0, -2], "further_charges_may_be_stable": true, "transition_levels": [{"charges": "+1/0", "above_valence_band_eV": 0.74, "below_conduction_band_eV": 5.68}, {"charges": "0/-2", "above_valence_band_eV": 3.17, "below_conduction_band_eV": 3.25}]}, "ground_state": {"method": "r²SCAN", "program": "our DFT code", "energy_above_hull_meV_per_atom": 0, "magnetic_order": "none"}, "notes_on_the_results": {"notes": ["VASP then ran HSE06 on four of the defect's structures and on the perfect cell, with the atoms held. Those are the states that were stable in r²SCAN or might become so, and the hybrid hasn't tested any other charge. The valence-band top is the perfect cell's highest level, moved by r²SCAN's step from its k-point to the true top, and the gap of 6.4 eV is HSE06's by our DFT code.", "As the Fermi level rises through the gap, the defect's charge goes from +1 to 0, then −2. (+1/0) lies 0.74 eV above the valence-band top and 5.68 eV below the conduction-band bottom. (0/−2) lies 3.17 eV above the valence-band top and 3.25 eV below the conduction-band bottom. It takes more than one electron at once, but there the charge −1 lies 0.02 eV higher, so near that a negative U isn't shown.", "Counting from the valence-band top, the study from r²SCAN's energies, in the same gap, has (+1/0) at 0.96 eV; (0/−1) at 2.97 eV; (−1/−2) at 3.13 eV.", "At a charge of −2, it has 1 Si at 1.61 Å, and one Si atom has moved 1.0 Å towards it. At a charge of 0, it has 1 O at 1.51 Å and 1 Si at 1.64 Å, and one O atom has moved 0.7 Å away from it. At a charge of +1, with one unpaired electron and 89% of the atoms' spin on two O, it has 1 O at 1.41 Å and 1 Si at 1.70 Å, and one O atom has moved 0.8 Å away from it.", "At a charge of +1, HSE06 leaves a force of 2.8 eV/Å, net of any in the perfect cell, on an atom, so that state might gain up to some tenths of an eV by relaxing.", "In the study in r²SCAN, the last hole at a charge of +1 is bound hardly more deeply, if at all, than one that traps itself in the perfect crystal, which gains 0.90 eV with its self-interaction avoided. So it may belong or pass to the host, and that charge may not be stable. HSE06 often makes so wide a gap too narrow, by a few tenths of an eV or, in the widest, by over 2 eV, so levels may lie further from one edge or both than is given, and one just inside the true gap may be missed."]}, "run_times": {"this_property": ["Our DFT code, r²SCAN single point (30 atoms, 24 k-points): 13 s on 4 vCPUs (AMD EPYC).", "Our DFT code, HSE06 single point with band energies (30 atoms, 15 k-points, bands at 1 k-point): 87 s on 16 vCPUs (AMD EPYC).", "Our DFT code, r²SCAN single point with band energies (30 atoms, 48 k-points, bands at 4 k-points): 8 s on 16 vCPUs (AMD EPYC).", "Our DFT code, r²SCAN DFPT Γ-point phonons, permittivity and Born charges with their ground state (30 atoms, 24 k-points, further k-points of its own for the field's response): 66 s on 16 vCPUs (AMD EPYC).", "pydefect, finite-size charge corrections, 18 runs: 2 to 3 s each on 4 vCPUs, summing to 39 s.", "Its runs, timed or not, include those on the perfect crystal, and the semilocal search for the defect's structures."]}}